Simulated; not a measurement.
{"formula": "Ti2Pd5Cu", "space_group": "I4/mmm", "property": "electric field gradients and quadrupole couplings", "method": {"name": "r²SCAN", "program": "our DFT code", "known_error": "In our tests on 74 crystals, none a known magnet or with a U, 83 quadrupole couplings lay typically 10% from the measured ones, but small ones can be far off, and in four salts with nearly degenerate d orbitals Fe's Mössbauer splittings were mostly 1.6 to 3 times too large."}, "notes": ["The gradients are for atoms at rest. Vzz is the tensor's principal value of largest size. A coupling is the size of eQVzz/h, for the isotope's tabulated quadrupole moment Q (Stone, IAEA, INDC(NDS)-0833, 2021). A site's number counts its element's sites in the structure's order.", "The gradients are those of the magnetic state, whose order, uneven filling of the orbitals or slight distortion can give a site a gradient or an asymmetry that the structure's symmetry forbids. Where it makes a site's atoms differ, the largest is given. An NQR line leaves out the hyperfine field of that order, which would split it.", "The remaining notes are on the crystal's structure and ground state.", "r²SCAN can give a metal moments that are too large, or that the real one lacks, and can choose the wrong order."], "caution": "Some of these results are doubtful; see the notes after them.", "values": {"sites": {"Ti": {"Vzz_1e21_V_per_m2": -1.32, "asymmetry": 0.8, "isotope": "49Ti", "quadrupole_coupling_size_MHz": 7.88, "highest_NQR_line_MHz": 1.57}, "Pd1": {"Vzz_1e21_V_per_m2": -7.73, "asymmetry": 0.0, "isotope": "105Pd", "quadrupole_coupling_size_MHz": 123, "highest_NQR_line_MHz": 37.0}, "Pd2": {"Vzz_1e21_V_per_m2": -7.57, "asymmetry": 0.32, "isotope": "105Pd", "quadrupole_coupling_size_MHz": 121, "highest_NQR_line_MHz": 35.6}, "Cu": {"Vzz_1e21_V_per_m2": -3.59, "asymmetry": 0.0, "Vzz_axis": "along c", "isotope": "63Cu", "quadrupole_coupling_size_MHz": 19.1, "highest_NQR_line_MHz": 9.55}}}, "structure": {"cell": {"a": 5.554, "c": 7.528}, "sites": [["Ti", "4c", 0, 0.5, 0], ["Pd", "2a", 0, 0, 0], ["Pd", "8f", 0.25, 0.25, 0.25], ["Cu", "2b", 0, 0, 0.5]], "relaxed_in": "r²SCAN", "starting_structure": "a calculated one from the Alexandria database"}, "ground_state": {"method": "r²SCAN", "program": "our DFT code", "energy_above_hull_meV_per_atom": 73, "magnetic_order": "antiferromagnetic", "kind_of_order_is_decided_in_this_method": false}, "notes_on_the_results": {"notes": ["By Löwdin's projections, Cu's d orbitals hold 9.73 electrons, and dxy + dx²−y² − (dxz + dyz)/2 − dz² is −0.04, with z along the axis of Vzz. These counts move charge from anions to cations, so they compare only between sites with like neighbours, and to about 0.03 electron. A positive imbalance makes Vzz more positive, but uneven p orbitals, which aren't counted, often outweigh it.", "The gradient at Pd1 and Pd2 is what is left of large parts that cancel. In our repeats of gradients over 0.3 × 10²¹ V/m² that passed our other checks, our DFT code's and VASP's sizes differed by over a quarter at 3 of 36 sites of Pd and 12 of 55 of Pt.", "At Ti, Pd1 and Pd2, a coarser mesh of k-points may change the gradient by up to a quarter, or by 0.04 × 10²¹ V/m² where it is small.", "The remaining notes are on the crystal's structure and ground state.", "The magnetic order is undecided, since the lowest states are too close to rank with confidence."]}, "run_times": {"this_property": ["Our DFT code, r²SCAN single point with electric field gradients, 2 runs (8 atoms, spin-polarised): 59 s (1,536 k-points) and 1.8 min (15×15×15 k-mesh) on 16 vCPUs (AMD EPYC).", "Our DFT code, r²SCAN single point (8 atoms, 9×9×9 k-mesh, spin-polarised): 41 s on 16 vCPUs (AMD EPYC).", "Together these used 55 vCPU-minutes."]}}